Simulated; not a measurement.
{"formula": "Ag2TeS3", "space_group": "Cc", "property": "point defect", "of": {"defect": "Sm on Ag's site", "site": ["Ag", "4a", 0.004, 0.2808, 0.455]}, "method": {"name": "r²SCAN supercell at one k-point, searched from several starting structures in PBEsol, corrected for its size, and set against HSE06's band edges, with the 4f electrons of Sm held in the core, as many as Sm³⁺ has", "program": "VASP 6.6.1, with our DFT code for the band edges and the permittivity, and pydefect 0.10.1 for the correction", "known_error": "This sort of defect wasn't checked systematically, but donors' levels deeper than 0.1 eV were 0.4 eV from measured ones on average, and anion vacancies' 0.6 eV; any level at which the 4f shell of Sm gains or loses an electron is missing, and so is any charge that needs one; formation energies were 0.5 eV off for Schottky and Frenkel pairs, nearly all in halides, and a like calculation of neutral oxygen vacancies was 0.8 eV off."}, "notes": ["The band edges are HSE06's, by our DFT code, 2.3 eV apart. Aligned by the mean electrostatic potential, HSE06's valence-band top lies 0.47 eV below r²SCAN's, and its conduction-band bottom 0.23 eV above r²SCAN's, whose gap is 1.57 eV with the supercell's settings. These values leave out spin–orbit coupling, which narrows the ground state's gap by 0.04 eV. Unless it is said below, a deep level stays put while those edges move, so its depth changes by that edge's shift.", "Only the nearest neighbours are listed, so longer bonds may be left out.", "The remaining notes are on the crystal's structure and ground state.", "r²SCAN puts Cu's and Ag's filled d levels too high, so such a compound's gap is typically 0.6 to 1.1 eV too narrow, and can close."], "caution": "Some of these results are doubtful; see the notes after them.", "structure": {"cell": {"a": 6.832, "b": 11.562, "c": 7.987, "beta": 115.79}, "sites": [["Ag", "4a", 0, 0.0499, 0], ["Ag", "4a", 0.004, 0.2808, 0.455], ["Te", "4a", 0.0149, 0.3954, 0.9857], ["S", "4a", 0.2308, 0.2287, 0.1007], ["S", "4a", 0.2598, 0.4601, 0.6801], ["S", "4a", 0.281, 0.128, 0.6375]], "relaxed_in": "r²SCAN", "starting_structure": "a measured one from the Crystallography Open Database"}, "values": {"stable_charges": null, "transition_levels": null, "formation_energy_with_fermi_level_at_valence_band_top_eV": null, "formation_energy_with_fermi_level_in_mid_gap_eV": null}, "ground_state": {"method": "r²SCAN", "program": "our DFT code", "energy_above_hull_meV_per_atom": 0, "magnetic_order": "none"}, "notes_on_the_results": {"notes": ["Charges from +2 to −4 were calculated, in a supercell of 48 atoms whose images lie 11.4 Å apart. There, at one mean-value k-point, away from Γ, VASP relaxed 28 defect structures with PBEsol, and then, with r²SCAN, the best at each charge that the defect held. A relaxation stops, often at its first step in the second functional, once it is predicted to gain under 4 meV more in the first or 8 meV in the second, and that gain is counted. One that runs out of steps may have up to 50 meV left. The size correction (after Kumagai and Oba) uses a static permittivity of 10.0 to 14.6 by axis. Of two sites it is on the one that is lowest at a charge of +2, by 0.33 eV in PBEsol. Its other charges were started only there, and on another site its levels may differ.", "The defect's levels aren't settled, since at a charge of −2, −3 and −4 the whole cell rearranged. Started from the same rearrangement, the perfect supercell gains nothing that matters in PBEsol, so the rearrangement is the defect's own, and reaches too far for this cell.", "The study goes on without counting those runs of the defect, so none of the numbers below is settled. That leaves no calculated state at a charge of −3 and −4, though one there may be stable. It may lie far lower, so any formation energy below may be far too high, and any charge beyond those that were calculated is a guess. As the Fermi level rises through the gap, the defect's charge goes from +2 to 0, then −1. (+2/0) lies 1.06 eV above the valence-band top and 1.21 eV below the conduction-band bottom. It takes more than one electron at once, but there the charge +1 lies 0.03 eV higher, so near that a negative U isn't shown. (0/−1) lies 1.69 eV above the valence-band top and 0.58 eV below the conduction-band bottom.", "At a charge of +2, it has 6 S at 2.78 to 2.94 Å, where Ag had 4 S at 2.54 to 2.80 Å, and lies 0.6 Å off the site. At a charge of 0, it has 6 S at 2.62 to 3.00 Å, where Ag had 4 S at 2.54 to 2.80 Å, and lies 0.6 Å off the site. At a charge of −1, with one unpaired electron and 61% of the atoms' spin on one Te and one S, it has 6 S at 2.65 to 3.03 Å, where Ag had 4 S at 2.54 to 2.80 Å, and lies 0.7 Å off the site.", "Formation energy, not settled: 1.85 eV with the Fermi level in mid-gap (−0.27 eV at the valence-band top and 1.26 eV at the conduction-band bottom), under the conditions of growth that favour the defect most, with chemical potentials, counted from the elements at 0 K, of −5.95 eV for Sm and −0.15 eV for Ag, in equilibrium with elemental Te, solid Ag₂Te from our own calculations and solid Sm₁₀S₁₉ from the Materials Project. Where the energy is below zero, the defect would form until it had moved the Fermi level. The competing phases have Sm only as trivalent, so a real phase with another valence could raise the defect's least cost.", "At a charge of +2 the defect can capture an electron from the conduction-band bottom, which frees 1.18 eV. Its luminescence isn't settled, since its levels aren't, so these numbers are only for information. The atoms then move, by 7.1 amu^½ Å in mass-weighted distance, and give 0.57 eV to phonons, so the emission peaks at 0.61 eV. Of that relaxation, 0.07 eV is the correction for the cell's size, mostly for the ions' polarisation beyond it. The motion and its forces are only those within the cell. By the forces that set off that motion, the phonons' mean energy is 25 meV, and so the Huang–Rhys factor is 23. That makes the band 0.28 eV wide at half its height in the cold, and 0.42 eV at 300 K. The two states' parabolas cross 0.16 eV up, which is the classical barrier to capture without light. Any error in HSE06's gap passes into these energies. This capture is at the level (+2/+1), 1.09 eV above the valence-band top and 1.18 eV below the conduction-band bottom. That isn't among the levels above, since the state at a charge of +1 misses being stable by 0.03 eV where it comes nearest. In that state, with one unpaired electron and 58% of the atoms' spin on two Te, it has 6 S at 2.67 to 3.01 Å, where Ag had 4 S at 2.54 to 2.80 Å, and lies 0.6 Å off the site.", "At a charge of 0, −2, −3 and −4 at least one starting structure didn't settle, or rearranged the whole cell, and is left out. The 4f electrons of Sm are held in the core, so any band edge, level or trapping that they would bring is left out.", "These further numbers aren't settled. States at a charge of −2, −3 and −4 aren't counted, since the whole cell rearranged. If they are counted, then by r²SCAN's own states, at +2, +1, 0, −1, −2, −3 and −4, (−1/−2) lies 0.38 eV below the conduction-band bottom, (−2/−3) lies 0.32 eV below the conduction-band bottom and (−3/−4) lies 0.11 eV below the conduction-band bottom."]}, "run_times": {"this_property": ["Our DFT code, r²SCAN single point (12 atoms, 36 k-points): 12 s on 4 vCPUs (Intel Xeon).", "Our DFT code, HSE06 single point with band energies (12 atoms, 36 k-points, bands at 3 k-points): 1.9 min on 16 vCPUs (Intel Xeon).", "Our DFT code, r²SCAN single point with band energies (12 atoms, 84 k-points, bands at 4 k-points): 25 s on 4 vCPUs (Intel Xeon).", "Our DFT code, r²SCAN DFPT Γ-point phonons, permittivity and Born charges with their ground state (12 atoms, 63 k-points, further k-points of its own for the field's response): 84 s on 16 vCPUs (AMD EPYC).", "pydefect, finite-size charge corrections, 32 runs: 2 to 3 s each on 4 vCPUs, summing to 76 s.", "Its runs, timed or not, include those on the perfect crystal, and any on an element, but not those behind its hull of competing phases."]}}